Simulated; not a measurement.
{"formula": "CaAl2S4", "space_group": "Fddd", "property": "large polarons", "method": {"name": "r²SCAN, by Fröhlich's model and Feynman's solution of it, from the band masses, the Born charges and the vibrations at Γ", "program": "dft", "known_error": "In our tests on six simple semiconductors and halides, the electrons' coupling lay within 20% of the value that follows from measurements in five (listed by Devreese, arXiv:cond-mat/0004497) and was half of it in CuCl (whose measured phonon we took from memory), and holes, edges of d or f bands and compounds of Pb, Bi or Po weren't tested."}, "notes": ["Masses are in electron masses, at the polar phonons' energy from each band edge, and α is the Fröhlich coupling. The model leaves out short-range forces, which can trap a carrier whatever its α.", "Here k is in the reciprocal vectors of the cell that is given.", "The remaining notes are on the crystal's structure and ground state.", "The gap in r²SCAN is typically 20 to 30% too narrow, by our tests."], "structure": {"origin_choice": 2, "cell": {"a": 12.084, "b": 20.072, "c": 20.233}, "sites": [["Ca", "8a", 0.125, 0.125, 0.125], ["Ca", "8b", 0.125, 0.125, 0.625], ["Ca", "16g", 0.125, 0.125, 0.3731], ["Al", "32h", 0.0841, 0.3038, 0.2499], ["Al", "32h", 0.1228, 0.2615, 0.7505], ["S", "32h", 0.001, 0.0002, 0.9155], ["S", "32h", 0.0011, 0.2503, 0.6661], ["S", "32h", 0.004, 0.3445, 0.4988], ["S", "32h", 0.0146, 0.079, 0.7509]], "relaxed_in": "r²SCAN", "starting_structure": "a calculated one from the Materials Project"}, "values": {"electron_frohlich_coupling": 1.91, "electron_polaron_binding_meV": 77, "electron_polaron_mass_m_e": 1.1, "hole_frohlich_coupling": 2.23, "hole_polaron_binding_meV": 91, "hole_polaron_mass_m_e": 1.6, "mean_longitudinal_polar_phonon_meV": 39}, "ground_state": {"method": "r²SCAN", "program": "dft", "energy_above_hull_meV_per_atom": 0, "magnetic_order": "none"}, "notes_on_the_results": {"notes": ["ε∞ is 4.55 and ε₀ is 9.44, and 1/ε∞ − 1/ε₀, as a mean over directions, is 0.114. The longitudinal polar modes that screen most lie between 20 and 65 meV. One mean stands for them only roughly.", "Electrons, at Γ: the conductivity mass is 0.71, and α uses ⟨√m⟩² = 0.75. Summed over the polar modes, α is 1.91, and with a mean phonon of 39 meV the length √(ħ/2mω) is 11.4 Å. The polaron is bound by 76.8 meV, and its mass is 1.1.", "Holes, at the zone-boundary point k = (0, 1, 0): the conductivity mass is 0.93, and α uses ⟨√m⟩² = 1.0, over 2 bands. Summed over the polar modes, α is 2.23, and with a mean phonon of 39 meV the length √(ħ/2mω) is 9.6 Å. The polaron is bound by 90.5 meV, and its mass is 1.6. With the band's anisotropy, the coupling is taken to add to the polaron's mass as α = 2.68 would in a round band. The bands' mixing, which is left out, would make the polaron heavier. By direction and band, the masses run from about 0.46 to 2.8 or more, so one mass stands for them only roughly. Another valley at a point near k = (0, 0, 0.96), 0.12 eV further from the gap, is left out."]}, "run_times": {"this_property": ["r²SCAN DFPT Γ-point phonons, permittivity and Born charges with their ground state (56 atoms, 2×2×2 k-mesh, further k-points of its own for the field's response): 8 s on one H100 GPU.", "r²SCAN single point with band energies, 5 runs (56 atoms, 2×2×2 k-mesh): from 16 s (bands at 11 k-points) to 54 s (bands at 56 k-points) on 16 vCPUs (AMD EPYC), summing to 2.7 min.", "Together these used 43 vCPU-minutes and 8 s of an H100."]}}